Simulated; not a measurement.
{"formula": "Na2BiInBr6", "space_group": "R3", "property": "refractive index and optical absorption", "method": {"name": "r²SCAN with spin–orbit coupling, by independent particles, with the shift that would give HSE06's gap without the coupling, and without excitons, local fields or phonons", "program": "dft", "known_error": "In our tests it missed 15 measured gaps of compounds of Tl, Pb or Bi by 0.4 eV on average, mostly too low, and eight refractive indices were 4% too high."}, "notes": ["Each transition is smeared by 0.1 eV, which limits how well an onset is placed.", "The remaining notes are on the crystal's structure and ground state.", "Without spin–orbit coupling, the gap in r²SCAN+rVV10 of a compound of Pb, Bi or Po can be far wider than the real one, as it is in PbTe and Bi₂Te₃.", "With spin–orbit coupling a gap in r²SCAN+rVV10 is usually too narrow, so it needn't be nearer the real one than the gap without."], "values": {"refractive_index_at_long_wavelengths": 2.16, "electronic_permittivity": 4.65, "refractive_index_at_589_nm": 2.57, "refractive_index_at_589_nm_by_polarisation": {"across c": 2.56, "along c": 2.59}, "birefringence_at_long_wavelengths": 0.009, "birefringence_at_589_nm": 0.025, "abbe_number": null, "onset_of_direct_absorption_at_1_per_μm_eV": 1.93, "onset_above_band_gap_eV": 0.03, "onset_of_direct_absorption_at_10_per_μm_eV": 2.28, "direct_absorption_at_589_nm_per_μm": 3.4, "efficiency_of_an_ideal_solar_cell_0.5_μm_thick_by_direct_absorption_percent": 20.4}, "structure": {"cell": {"a": 7.474, "c": 20.344}, "sites": [["Na", "3a", 0, 0, 0], ["Na", "3a", 0, 0, 0.4836], ["Bi", "3a", 0, 0, 0.6758], ["In", "3a", 0, 0, 0.1932], ["Br", "9b", 0.0124, 0.3379, 0.7497], ["Br", "9b", 0.0164, 0.6154, 0.253]], "relaxed_in": "r²SCAN+rVV10", "starting_structure": "a calculated one from the Alexandria database"}, "ground_state": {"method": "r²SCAN+rVV10", "program": "dft", "energy_above_hull_meV_per_atom": 62, "magnetic_order": "none"}, "notes_on_the_results": {"notes": ["Every transition is moved up by 0.39 eV, which without the coupling would make the least direct gap 3.02 eV, as in HSE06. The coupling narrows r²SCAN's least direct gap by 1.09 eV, to 1.54 eV, which the shift makes 1.93 eV. It narrows r²SCAN's band gap by 1.04 eV, and the same change turns the 2.95 eV in HSE06 into 1.91 eV.", "The polarisations' onsets lie close together: their spread, from where one reaches 1 per μm to where all do, is 0.02 eV.", "Up to 9 eV, the mean ε₂, smoothed by 0.1 eV, has peaks of 3.2 at 2.4 eV, 3.5 at 3.5 eV, 4.6 at 4.0 eV and 6.1 at 5.7 eV.", "Light of 589 nm lies above the direct gap, so the index there is the real part of a complex one, which we haven't tested and which can change fast with the wavelength. The mean index doesn't rise from 656 nm to 486, where it is 2.45 and 1.92, so it has no Abbe number.", "Sunlight (AM1.5G) offers 16.7 mA/cm² above the band gap of 1.91 eV, of which a film 500 nm thick on a mirror, with no reflection at its front, absorbs 13.8. With only the radiative loss of a perfect absorber with that gap, a film's efficiency would be 20.4%.", "Without the coupling, by the same functional and shift, absorption would reach 1 per μm at 3.02 eV, which is 0.07 eV above its band gap of 2.95 eV; the index at 589 nm would be 2.23; the Abbe number would be 8.3; a film's efficiency would be 4.2%."]}, "run_times": {"this_property": ["r²SCAN single point, 2 runs (10 atoms): 5 s (3×3×3 k-mesh) and 9 s (5×5×5 k-mesh) on 4 vCPUs.", "r²SCAN single point with band energies, 5 runs (10 atoms, 3×3×3 k-mesh): from 7 s (bands at 15 k-points) to 16 s (bands at 51 k-points) on 4 vCPUs, summing to 51 s.", "HSE06 single point with band energies (10 atoms, 3×3×3 k-mesh, bands at 4 k-points): 30 s on 16 vCPUs (Intel Xeon).", "r²SCAN+SOC single point with band energies (10 atoms, 3×3×3 k-mesh, with a search for the band edges over many further k-points): 9 s on 16 vCPUs (Intel Xeon).", "r²SCAN+SOC single point with independent-particle optics (10 atoms, 4×4×4 k-mesh, 12×12×12 k-mesh for the optics, 202 bands): 3.4 min on 16 vCPUs (AMD EPYC).", "r²SCAN single point with independent-particle optics (10 atoms, 4×4×4 k-mesh, 12×12×12 k-mesh for the optics, 101 bands): 78 s on 16 vCPUs (Intel Xeon).", "r²SCAN single point with independent-particle optics (10 atoms, 4×4×4 k-mesh, 101 bands, k·p interpolation between the k-points): 26 s on 4 vCPUs (AMD EPYC).", "Together these used 91 vCPU-minutes."]}}